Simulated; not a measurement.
{"formula": "BaSrPt8B2", "space_group": "P6/mmm", "property": "optical response and colour of a metal", "method": {"name": "r²SCAN", "program": "dft", "known_error": "In our tests on 21 metals, its reflectance near 633 nm missed the measured one by 4 percentage points in the median, but by 19 to 28 in copper, TiN and AuAl₂, and in an earlier test by 38 in VN."}, "notes": ["The spectrum is that of independent particles, without local fields or spin–orbit coupling. The free electrons' damping isn't calculated, but taken as 0.1 eV. The transitions between bands are smeared by 0.1 eV, and their lifetimes, which would smooth peaks and dips, are left out.", "A reflectance is a flat surface's at normal incidence, and the colour is that of its mirror reflection in daylight. They and ε are means over polarisations. The film is free-standing and has that mean ε, and the sunlight is AM1.5G. The sphere is far smaller than the wavelength, and a value for a range is a mean over photon energy.", "The lowest plasmon is taken as the first energy at which ε₁ rises through zero with an ε₂ under 2, or under 5 if that zero is sharp. The strongest peak of energy loss can lie far higher. Over 8 eV ε₁ often grazes zero, so the plasmon can be many eV wide, and another zero could have counted. Its energy hasn't been tested against measurement."], "structure": {"cell": {"a": 5.608, "c": 7.527}, "sites": [["Ba", "1a", 0, 0, 0], ["Sr", "1b", 0, 0, 0.5], ["Pt", "2d", "1/3", "2/3", 0.5], ["Pt", "6i", 0.5, 0, 0.1994], ["B", "2c", "1/3", "2/3", 0]], "relaxed_in": "r²SCAN", "starting_structure": "a calculated one from the Open Quantum Materials Database"}, "values": {"unscreened_plasma_energy_of_free_electrons_eV": 3.78, "least_unscreened_plasma_energy_over_polarisations_eV": 3.17, "polarisation_of_plasmon_and_onset": "along c", "lowest_plasmon_eV": 21.71, "interband_onset_eV": null, "reflectance_percent": {"450 nm": 47, "550 nm": 56, "633 nm": 53, "650 nm": 53}, "permittivity_at_633_nm": {"ε1": 0.59, "ε2": 20}, "interband_ε2": {"0.5 eV": 42, "0.75 eV": 35, "1 eV": 32, "1.25 eV": 37, "1.5 eV": 26, "2 eV": 20, "3 eV": 12, "5 eV": 5.9}, "colour_CIELAB": {"L*": 79, "a*": -3, "b*": 7, "C*": 8}, "sunlight_absorbed_by_an_opaque_piece_percent": 43, "daylight_through_a_10_nm_film_percent": 25, "width_of_hyperbolic_range_eV": 0.0, "absorption_of_a_small_sphere_in_water_um2_per_um3": {"400 to 700 nm": 17, "700 to 1350 nm": 5.0}, "mean_interband_ε2_from_800_to_2500_nm": 34}, "ground_state": {"method": "r²SCAN", "program": "dft", "energy_above_hull_meV_per_atom": 59, "magnetic_order": "none"}, "notes_on_the_results": {"notes": ["The free electrons' plasma energy is 3.78 eV (3.2 across c and 4.8 along c). The plasmon is given for light polarised along c, where the crystal conducts best. That polarisation's ε₁ first rises through zero at 1.14 eV, but with an ε₂ of 38 that is too damped to count as a plasmon. The lowest zero that is sharp, or has little loss, is the plasmon at 21.71 eV.", "For light polarised along c, the ε₂ of the transitions between bands is already over 1 at 0.3 eV, the lowest energy that is looked at, so no onset is given. A clear window, in which it stays under 1 just above the plasmon, is looked for only where the plasmon lies under 5 eV.", "At 633 nm, by axis, ε is 2.1 + 19i across c and −2.4 + 22i along c. Depending on the polarisation, it reflects 51% across c and 57% along c, a contrast of 6 points.", "The absorption of a small sphere of it in water has no strong, clear peak between 0.5 and 5 eV, but rises to 75 μm² per μm³ by 5 eV. The sphere's plasmon needs ε₁ near −3.5 and a small ε₂.", "From 2.52 eV to 3.33 eV, ε₁ is negative for one polarisation and positive for another, and that is the widest of several such stretches. But to count as hyperbolic it has to be larger in size than ε₂ in both, and no such range is 0.05 eV wide. Within that stretch it comes nearest at 3.00 eV, where ε is 3.0 + 13i across c and −4.0 + 11i along c.", "The remaining notes are on the crystal's structure and ground state.", "The crystal lies 59 meV per atom above another structure of this formula, one from OQMD in space group P6/mmm too but with its atoms arranged differently."]}, "run_times": {"this_property": ["r²SCAN single point with independent-particle optics (12 atoms, 384 k-points, 198 bands, k·p interpolation between the k-points): 2.5 min on 4 vCPUs (AMD EPYC)."]}}